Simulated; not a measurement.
{"formula": "RuSi", "space_group": "Pnma", "property": "relaxed structure and formation energy", "method": {"name": "r²SCAN", "program": "dft", "known_error": "On alloys and other crystals with few anions or none in our tests, it missed measured formation enthalpies by 0.05 eV per atom and volumes by 1.5% on average. Its competing phases and elements may have used one too. Put on one zero, their energies agreed within 0.13 meV per atom in nine of ten, but about one magnetic run in fifty ended in another state."}, "notes": ["A learned potential took the relaxation's first steps, and DFT finished it. No distortion of lower symmetry was looked for, except any that an order of spins or orbitals brings, so the crystal may be unstable against one.", "The hull is built from a list of measured and predicted phases of these elements, in the same method. Most of those were relaxed by a learned potential and then loosely by DFT, which in a few left the potential's cell as it was.", "In our tests the cohesive energies of 22 transition metals missed by 0.4 eV per atom on average, and a compound carries its elements' errors in proportion.", "The states at the Fermi level are averaged over about 0.1 eV.", "The formation energy is relative to hcp Ru and diamond Si."], "values": {"formation_energy_eV_per_atom": -0.577, "energy_above_hull_meV_per_atom": 83, "cohesive_energy_eV_per_atom": 6.06, "band_gap_eV": 0.0, "states_at_fermi_level_per_eV_per_atom": 0.64, "unenhanced_sommerfeld_coefficient_mJ_per_K2_per_mol_of_atoms": 1.51, "density_g_per_cm3": 7.99, "volume_Å3_per_atom": 13.43, "magnetic_order": "none", "dimensions_of_bonding": 3, "is_polar": false, "nearest_neighbours_Å": {"Ru–Si": 2.44}, "neighbours": {"Ru": "6 Si (2 at 2.44, 2 at 2.46 and 2 at 2.47 Å) and 6 Ru (2 at 2.89, 2 at 2.95 and 2 at 2.96 Å)", "Si": "6 Ru (2 at 2.44, 2 at 2.46 and 2 at 2.47 Å) and 2 Si at 2.65 Å"}, "lowest_mixture_of_other_formulas": [{"formula": "Ru4Si3", "space_group": "Pnma", "share_of_atoms": 0.583, "formation_energy_eV_per_atom": -0.555, "structure_is_from": "the Materials Project"}, {"formula": "Ru2Si3", "space_group": "Pbcn", "share_of_atoms": 0.417, "formation_energy_eV_per_atom": -0.623, "structure_is_from": "the Materials Project"}], "energy_above_that_mixture_meV_per_atom": 7}, "measured": ["Measured on RuSi (P213): band gap 0.26 eV (electrical transport).", "Measured on RuSi (P213): band gap 0.31 eV (activated resistivity).", "Measured on RuSi (cubic): density 8.3 g/cm³ (from unit cell size, the other of two cubic modifications, X-ray powder diffraction).", "Measured on RuSi (FeSi type, P213): density 8.25 g/cm³.", "Measured on RuSi (cubic, T^4, P213): density 8.3 g/cm³.", "Measured on RuSi (phase not stated): formation enthalpy -84.5 kJ/mol, or -0.438 eV/atom (298 K).", "Measured on RuSi (phase not stated): formation enthalpy -84.5 kJ/mol (298 K)."], "structure": {"cell": {"a": 5.733, "b": 2.963, "c": 6.323}, "sites": [["Ru", "4c", 0.0114, 0.25, 0.1963], ["Si", "4c", 0.1822, 0.25, 0.5533]], "relaxed_in": "r²SCAN", "before_relaxation": {"source": "a calculated one from the Alexandria database", "space_group": "Pnma", "cell": {"a": 5.777, "b": 2.972, "c": 6.373}, "sites": [["Ru", "4c", 0.0113, 0.25, 0.1967], ["Si", "4c", 0.1835, 0.25, 0.5524]]}}, "notes_on_the_results": {"notes": ["The crystal lies 83 meV per atom above another structure of this formula, one from the Materials Project in space group P2_13. That structure has a formation energy of −0.660 eV per atom and 13.0 Å³ per atom, and is listed with 8 atoms in its primitive cell. On its own mesh of k-points, that structure's gap is 0.3 eV in r²SCAN (a full calculation, which looks between those k-points, may find it up to 1 eV narrower, or closed). The Materials Project or the COD lists a sample in that space group.", "No lower state came from starting with parallel or opposed spins."]}, "run_times": {"relaxation_and_ground_state": ["The learned potential PET-MAD, first guess at the structure, which DFT may not use (8 atoms): 10 s on 4 vCPUs (Intel Xeon).", "r²SCAN single point, 11 runs (8 atoms): from 6 s (288 k-points, light settings) to 19 s (288 k-points, spin-polarised, light settings) on 4 vCPUs (AMD EPYC), summing to 2.2 min.", "r²SCAN single point, 2 runs (16 atoms, spin-polarised, light settings): 9 s (160 k-points) and 10 s (150 k-points) on 16 vCPUs (AMD EPYC).", "r²SCAN relaxation, 2 runs (8 atoms, 6 steps): 8 s (360 k-points) and 12 s (840 k-points) on 16 vCPUs (AMD EPYC).", "r²SCAN single point with band energies (8 atoms, 400 k-points, bands at 354 k-points): 9 s on 16 vCPUs (AMD EPYC).", "Together these used 22 vCPU-minutes."]}}